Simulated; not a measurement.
{"formula": "MgMnV(PO4)2F2", "space_group": "P1", "property": "magnetic ground state among collinear orders", "method": {"name": "r²SCAN+U (U = 1.7 eV on Mn and 1 eV on V)", "program": "dft", "known_error": "On oxides and halides with a U in our tests, it told rightly whether a magnet has a net moment or is an antiferromagnet in 158 of 184, missed measured ordered moments by 0.3 μB on average, and gave an order to 10 of 11 that really have none. Its competing phases and elements may have used any of our builds. Put on one zero, their energies agreed within 0.13 meV per atom in nine of ten, but about one magnetic run in fifty ended in another state."}, "notes": ["The moments are spins alone, and a site's is that within a sphere whose radius is about 0.4 of its atom's shortest bond.", "A label such as F2 counts that element's sites, in the structure's order.", "In our tests on oxides, the gap in r²SCAN with a U missed measured ones by 0.5 eV on average, and was about as often too wide as too narrow."], "caution": "Some of these results are doubtful; see the notes after them.", "structure": {"cell": {"a": 5.201, "b": 5.268, "c": 7.288, "alpha": 110, "beta": 104.38, "gamma": 97.52}, "sites": [["Mg", "1a", 0, 0, 0], ["Mn", "1a", 0.6005, 0.9441, 0.346], ["V", "1a", 0.0887, 0.433, 0.8224], ["P", "1a", 0.5346, 0.571, 0.5993], ["P", "1a", 0.6379, 0.3192, 0.0753], ["O", "1a", 0.3257, 0.2278, 0.9755], ["O", "1a", 0.3813, 0.5906, 0.7557], ["O", "1a", 0.455, 0.7752, 0.5], ["O", "1a", 0.4623, 0.2745, 0.4367], ["O", "1a", 0.7291, 0.6212, 0.2226], ["O", "1a", 0.7399, 0.1127, 0.1725], ["O", "1a", 0.7948, 0.2718, 0.9156], ["O", "1a", 0.8433, 0.6671, 0.7273], ["F", "1a", 0.2008, 0.7604, 0.088], ["F", "1a", 0.9712, 0.1202, 0.5791]], "relaxed_in": "r²SCAN+U (U = 1.7 eV on Mn and 1 eV on V)", "starting_structure": "a calculated one from the Materials Project"}, "values": {"magnetic_order": "antiferromagnetic", "kind_of_order_is_decided_in_this_method": true, "net_moment_μB_per_formula_unit": 0.0, "site_moments_μB": {"Mn": [3.38, -3.38], "V": [1.44, -1.44], "F2": [0.04, -0.04]}, "list_of_orders": [{"order": "the ground state's order (spins opposed in all of the Mn–V pairs at 3.60 Å, all at 3.87 Å and none at 5.10 Å)", "energy_meV_per_magnetic_atom": -1.6}, {"order": "spins opposed in all of the Mn–V pairs at 3.60 Å, all at 3.87 Å and all at 5.10 Å", "energy_meV_per_magnetic_atom": -1.0}, {"order": "parallel spins", "energy_meV_per_magnetic_atom": 0}, {"order": "spins opposed in all of the Mn–V pairs at 3.60 Å, none at 3.87 Å and none at 5.10 Å", "energy_meV_per_magnetic_atom": 1.3}, {"order": "Mn opposed to V (spins opposed in all of the Mn–V pairs at 3.60 Å, all at 3.87 Å and all at 5.10 Å)", "energy_meV_per_magnetic_atom": 11.7}]}, "ground_state": {"method": "r²SCAN+U", "program": "dft", "energy_above_hull_meV_per_atom": 66}, "notes_on_the_results": {"notes": ["By their coarse meshes of k-points, the list's energies can be several meV off.", "Another structure of this formula, one from the Materials Project in space group P-1, lies 11 meV per atom below the crystal.", "Spins are opposed in all of the Mn–V pairs at 3.60 Å and in all at 3.87 Å. The spins form alternating (101) layers, 3.4 Å apart.", "This is the lowest state found from 16 collinear starts. The list's distances and energies, per Mn or V atom, are from rougher runs with fewer k-points, on the structure relaxed from parallel spins. With the two compared states relaxed and with the full k-points, this state lies 1.9 meV per Mn or V atom below parallel spins. The list leaves out further states, from +1.6 up.", "The electrons with a U may settle in several states, and this is the lowest that a search found in this cell."]}}